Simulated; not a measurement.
{"formula": "CaIrPdGe2", "space_group": "I-4m2", "property": "orbital make-up of the electronic states", "method": {"name": "r²SCAN, with Löwdin's projections of the states", "program": "our DFT code", "known_error": "In our tests on 61 crystals, our DFT code and VASP agreed within 0.05 eV on a centre and 1 point on a share nine times in ten, but another choice of orbitals often changes a share by 10 to 60% of itself, and typically moves a centre by 0.1 eV, or by 0.3 for an early metal's d and 0.7 for a metal's p."}, "notes": ["Our DFT code projects the states on free atoms' orbitals, made orthogonal by Löwdin's method, and our own script averages over energy, so counts and shares are approximate.", "A shell's centre is the mean energy of the middle 80% of its filled states, over all its element's atoms, and its marks are the means around their 10% and 90% points. Its count includes its share of the bonds, so a formally empty shell has one too.", "Energies are from the Fermi level, and states are counted down to −12 eV, or −17 for Ge 4s and Ge 4p. A shell may have gaps between its marks, so its centre is a mean and needn't be a level. Weight in a distant band can pull a mark far out, and the centre too.", "Densities of states are of both spins, and are converged to about 5%, except beside narrow peaks and in dips. Those at the Fermi level are averaged over about 0.1 eV, so beside a steep edge they take in its tail.", "The rest of the states lies in shells that aren't named, such as most elements' outer s, or in no orbital, as between the atoms. Most metals' empty p shells aren't projected on, so their neighbours' counts and shares take in part of that weight.", "The empty d shell of Ca is projected on for the shares, and not for the counts.", "The d shell of Ca is wide enough to take in part of the neighbours' states, so its weight at the Fermi level can be too high.", "These states are calculated without spin–orbit coupling, which would split Ir 5d."], "values": {"filled_shells": {"Ir 5d": {"electrons_per_atom": 8.2, "centre_eV": -3.13, "lower_mark_eV": -5.5, "upper_mark_eV": -1.2}, "Pd 4d": {"electrons_per_atom": 9.3, "centre_eV": -4.04, "lower_mark_eV": -5.8, "upper_mark_eV": -2.3}, "Ge 4s": {"electrons_per_atom": 1.5, "centre_eV": -9.45, "lower_mark_eV": -11.2, "upper_mark_eV": -3.0}, "Ge 4p": {"electrons_per_atom": 3.1, "centre_eV": -3.94, "lower_mark_eV": -6.7, "upper_mark_eV": -0.9}}, "states_at_the_fermi_level_per_eV_per_atom": 0.55, "mean_states_per_eV_per_atom_in_ranges_from_the_fermi_level": {"−1.5 to 0 eV": 0.41, "−0.3 to 0 eV": 0.52, "0 to 0.3 eV": 0.5, "0 to 1.5 eV": 0.46}, "shares_at_the_fermi_level_percent": {"Ir 5d": 32, "Ge 4p": 28, "Pd 4d": 17, "Ca 3d": 12, "Ge 4s": 2, "the rest": 9}, "states_at_the_fermi_level_per_eV_per_atom_of_its_element": {"Ca 3d": 0.32, "Ir 5d": 0.87, "Pd 4d": 0.46, "Ge 4s": 0.034, "Ge 4p": 0.39}}, "structure": {"cell": {"a": 4.189, "c": 10.406}, "sites": [["Ca", "2a", 0, 0, 0], ["Ir", "2c", 0, 0.5, 0.25], ["Pd", "2d", 0, 0.5, 0.75], ["Ge", "4e", 0, 0, 0.3767]], "relaxed_in": "r²SCAN", "starting_structure": "a calculated one from the Alexandria database"}, "ground_state": {"method": "r²SCAN", "program": "our DFT code", "energy_above_hull_meV_per_atom": 41, "magnetic_order": "none"}, "notes_on_the_results": {"notes": ["Within 1.5 eV of the Fermi level the density of states, per eV and atom and averaged over about 0.1 eV, is highest (0.60) at +0.80 eV. Within 1.5 eV of the Fermi level it is lowest (0.26) at the lower end of that range."]}, "run_times": {"this_property": ["Our DFT code, r²SCAN single point with density of states, 2 runs (5 atoms, 9×9×9 k-mesh, 17×17×17 k-mesh for the density of states): 41 to 63 s each on 4 vCPUs (AMD EPYC).", "Of these, the runs added for the analysis of the shells (methods run: r²SCAN) used 2.7 vCPU-minutes.", "Of these, the runs added for the analysis of the Fermi level (methods run: r²SCAN) used 4.2 vCPU-minutes.", "A calculation may also rest on runs that weren't added for it."]}}